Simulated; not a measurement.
{"formula": "Sc2Cr2C3", "space_group": "C2/m", "property": "magnetic moments under pressure", "method": {"name": "r²SCAN, from cells of slightly less and more volume with the shape and atoms relaxed, at 0 K", "program": "dft", "known_error": "In our tests of r²SCAN on three strongly magnetic metals, the net moment's fall with pressure was within 12% of the measured one in two of them, but three times too small in YFe₂, and in 29 crystals whose d ln m/d ln V was 1 or more, another meta-GGA found no magnetic order in half, and typically differed by a factor of two in the rest."}, "notes": ["The remaining notes are on the crystal's structure and ground state.", "r²SCAN puts the magnetic metals Cr, Fe and Co too low in energy beside many of their compounds, so one that has been made can seem unstable, most of all where that element is among its competing phases."], "caution": "Some of these results are doubtful; see the notes after them.", "structure": {"cell": {"a": 10.368, "b": 3.165, "c": 5.273, "beta": 108.33}, "sites": [["Sc", "4i", 0.386, 0, 0.6867], ["Cr", "4i", 0.1508, 0, 0.8767], ["C", "2a", 0, 0, 0], ["C", "4i", 0.2773, 0, 0.2453]], "relaxed_in": "r²SCAN", "starting_structure": "a calculated one, made by putting other elements into a structure from the Materials Project or the Crystallography Open Database and relaxing it with the learned potential PET-OMat"}, "values": {"log_moment_slope_with_log_volume": null, "hydrostatic_bulk_modulus_GPa": 170}, "ground_state": {"method": "r²SCAN", "program": "dft", "energy_above_hull_meV_per_atom": 29, "magnetic_order": "antiferromagnetic", "kind_of_order_is_decided_in_this_method": false}, "notes_on_the_results": {"notes": ["With 2% less and more volume (steps of 0.02 in ln V), and the shape and atoms relaxed, in the same magnetic order, the pressure changes by +3.53 and −3.25 GPa, which is a bulk modulus of 170 GPa. Each 1% of volume changes a by 0.37%, b by 0.33% and c by 0.33%, and the angles too.", "The integral of the spin density's size, which is 0.17 μB per atom, changes by −76.61% when squeezed and by +36.68% when stretched, but some spins turn over, so no slope is given.", "The remaining notes are on the crystal's structure and ground state.", "The crystal lies 29 meV per atom above another structure of this formula, one built by analogy with a form of Sc₂V₂C₃, in space group C2/m too but with its atoms arranged differently.", "The magnetic order is undecided, since the lowest states are too close to rank with confidence. DFT often gives a metal weak moments that the real one lacks, so this one's may not be real."]}, "run_times": {"this_property": ["r²SCAN relaxation in a fixed cell, 11 runs (7 atoms, 1,120 k-points, spin-polarised): from 54 s (4 steps) to 3.1 min (9 steps) on 16 vCPUs (AMD EPYC), summing to 18 min."]}}